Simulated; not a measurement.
{"formula": "SrCa8Ag2", "space_group": "C2/m", "property": "electric field gradients and quadrupole couplings", "method": {"name": "r²SCAN", "program": "dft", "known_error": "In our tests on 74 crystals, 83 quadrupole couplings of various elements lay typically 10% from the measured ones, and within 25% four times in five, though small ones can be far off."}, "notes": ["The gradients are for atoms at rest. Vzz is the tensor's principal value of largest size. A coupling is the size of eQVzz/h, for the isotope's tabulated quadrupole moment Q (Stone, IAEA, INDC(NDS)-0833, 2021). A site's number counts its element's sites in the structure's order."], "caution": "Some of these results are doubtful; see the notes after them.", "values": {"sites": {"Sr": {"Vzz_1e21_V_per_m2": 2.14, "asymmetry": 0.43, "isotope": "87Sr", "quadrupole_coupling_size_MHz": 15.8, "highest_NQR_line_MHz": 2.59}, "Ca1": {"Vzz_1e21_V_per_m2": -1.94, "asymmetry": 0.62, "Vzz_axis": "towards a neighbouring Ag", "isotope": "43Ca", "quadrupole_coupling_size_MHz": 1.91, "highest_NQR_line_MHz": 0.393}, "Ca2": {"Vzz_1e21_V_per_m2": 0.67, "asymmetry": 0.7, "Vzz_axis": "at 87° to its shortest bond (to Ag)", "isotope": "43Ca", "quadrupole_coupling_size_MHz": 0.665, "highest_NQR_line_MHz": 0.135}, "Ca3": {"Vzz_1e21_V_per_m2": 0.61, "asymmetry": 0.36, "Vzz_axis": "at 66° to its shortest bond (to Ag)", "isotope": "43Ca", "quadrupole_coupling_size_MHz": 0.606, "highest_NQR_line_MHz": 0.128}, "Ag": {"Vzz_1e21_V_per_m2": 3.37, "asymmetry": 0.99}}}, "structure": {"cell": {"a": 17.328, "b": 7.484, "c": 6.541, "beta": 90.43}, "sites": [["Sr", "2a", 0, 0, 0], ["Ca", "4i", 0.2163, 0, 0.1204], ["Ca", "4i", 0.4091, 0, 0.8849], ["Ca", "8j", 0.1197, 0.2491, 0.5873], ["Ag", "4i", 0.2614, 0, 0.637]], "relaxed_in": "r²SCAN", "starting_structure": "a calculated one from the Alexandria database"}, "ground_state": {"method": "r²SCAN", "program": "dft", "energy_above_hull_meV_per_atom": 89, "magnetic_order": "none"}, "notes_on_the_results": {"notes": ["At Sr and Ag, a coarser mesh of k-points may change the gradient by up to a quarter, or by 0.04 × 10²¹ V/m² where it is small.", "Where the asymmetry is near 1, Vzz's sign and axis say little."]}, "run_times": {"this_property": ["r²SCAN single point with electric field gradients, 2 runs (11 atoms): 21 s (216 k-points) and 49 s (448 k-points) on 16 vCPUs (Intel Xeon)."]}}